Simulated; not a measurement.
{"formula": "Sr5Sn2Bi2", "space_group": "Cmce", "property": "magnetic ground state among collinear orders", "method": {"name": "r²SCAN+rVV10", "program": "dft", "known_error": "On metals with no moment on V to Ni or in an f shell in our tests, it told rightly whether a magnet has a net moment or is an antiferromagnet in 4 of 7, gave moments to 7 of 18 that have no magnetic order, and made weak magnets' moments several times too large. Its competing phases and elements may have used any of our builds. Put on one zero, their energies agreed within 0.13 meV per atom in nine of ten, but about one magnetic run in fifty ended in another state."}, "notes": ["The moments are spins alone, and a site's is that within a sphere whose radius is about 0.4 of its atom's shortest bond.", "A label such as Sr1 counts that element's sites, in the structure's order.", "The values with spin–orbit coupling rest on a further run, with no atom moved and the spins started along c. All the others leave it out."], "caution": "Some of these results are doubtful; see the notes after them.", "structure": {"cell": {"a": 17.223, "b": 8.798, "c": 8.769}, "sites": [["Sr", "4a", 0, 0, 0], ["Sr", "16g", 0.1437, 0.1731, 0.3299], ["Sn", "8f", 0, 0.1133, 0.6141], ["Bi", "8d", 0.1991, 0, 0]], "relaxed_in": "r²SCAN+rVV10", "starting_structure": "a calculated one from the Alexandria database"}, "values": {"magnetic_order": "antiferromagnetic", "kind_of_order_is_decided_in_this_method": true, "net_moment_μB_per_formula_unit": 0.0, "site_moments_μB": {"Sr1": [0.07, -0.07], "Sn": [0.15, -0.15], "Bi": [0.05, -0.05]}, "with_spin_orbit": {"sizes_of_spin_moments_μB": {"Sn": 0.13}}, "without_it_on_the_same_k_points": {"sizes_of_spin_moments_μB": {"Sn": 0.15}}, "list_of_orders": [{"order": "the ground state's order (spins opposed in none of the Sn–Sn pairs at 5.00 Å and all at 8.94 Å)", "energy_meV_per_magnetic_atom": -6.4}, {"order": "spins opposed in half of the Sn–Sn pairs at 5.00 Å and half at 8.94 Å", "energy_meV_per_magnetic_atom": -1.8}, {"order": "spins opposed in all of the Sn–Sn pairs at 5.00 Å and none at 8.94 Å", "energy_meV_per_magnetic_atom": -1.0}, {"order": "parallel spins", "energy_meV_per_magnetic_atom": 0}]}, "ground_state": {"method": "r²SCAN+rVV10", "program": "dft", "energy_above_hull_meV_per_atom": 48}, "notes_on_the_results": {"notes": ["By their coarse meshes of k-points, the list's energies can be several meV off.", "Spins are parallel out to 8.80 Å, and opposed in all of the Sn–Sn pairs at 8.94 Å and in all at 9.16 Å. The spins form alternating (100) layers, 8.6 Å apart. DFT often gives a metal weak moments that the real one lacks, so this one's may not be real.", "This is the lowest state found from 12 collinear starts. The list's distances and energies, per Sn, are from rougher runs with fewer k-points, on the structure relaxed from parallel spins. With the two compared states relaxed and with the full k-points, this state lies 6.3 meV per Sn below parallel spins. The list leaves out further states, from +1.6 up.", "The ground state's bands, in r²SCAN+rVV10, touch or overlap only slightly, and that functional can close a real gap.", "Spin–orbit coupling takes the ground state's density of states at the Fermi level from 0.18 to 0.36 per eV per atom."]}}